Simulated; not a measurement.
{"formula": "KCoO2", "space_group": "P4/nmm", "property": "magnetic ordering temperature, exchange couplings and magnons", "method": {"name": "r²SCAN linear response, with a classical Monte Carlo", "program": "The DFT code and UppASD 6.0.2"}, "notes": ["These values belong to the calculated collinear order, which may well not be the real one, and another order would have others.", "The spins are turned slightly, with all the electrons free to relax, and the energy is mapped on E = −Σ J e·e over pairs of unit vectors, so a positive J favours parallel spins.", "The response leaves out the U with which the crystal was relaxed.", "The Curie–Weiss temperature is much rougher than an ordering temperature, and can have the wrong sign where couplings compete.", "A coupling's neighbours are the number of such pairs that an atom of its first site has, on average.", "With the same couplings, quantum spins S would have mean-field and Curie–Weiss temperatures (S + 1)/S times as large as these classical ones.", "An element's sites are numbered as they come in the structure.", "The remaining notes are on the crystal's structure and ground state.", "In our tests on oxides, the gap in r²SCAN with a U missed measured ones by 0.5 eV on average, and was about as often too wide as too narrow.", "r²SCAN+U can choose the wrong magnetic order, or give one to a crystal that really has none."], "caution": "Some of these results are doubtful; see the notes after them.", "values": {"neel_temperature_K": 235, "mean_field_temperature_K": 570, "curie_weiss_temperature_K": -605, "model_keeps_the_order": true, "magnon_bandwidth_meV": 81, "fastest_magnon_speed_km_per_s": 32, "mean_spins_with_what_they_induce_μB": {"Co": 3.8}, "chief_couplings": [{"pair": "Co–Co", "distance_Å": 3.05, "neighbours": 4, "spins": "half opposed", "J_meV": 3.9}, {"pair": "Co–Co", "distance_Å": 3.8, "neighbours": 4, "spins": "opposed", "J_meV": -39.9}, {"pair": "Co–Co", "distance_Å": 5.37, "neighbours": 4, "spins": "parallel", "J_meV": -3.2}, {"pair": "Co–Co", "distance_Å": 8.79, "neighbours": 8, "spins": "opposed", "J_meV": -0.01}]}, "structure": {"origin_choice": 2, "cell": {"a": 3.796, "c": 7.925}, "sites": [["K", "2c", 0.25, 0.25, 0.3436], ["Co", "2c", 0.25, 0.25, 0.9087], ["O", "2a", 0.75, 0.25, 0], ["O", "2c", 0.25, 0.25, 0.6899]], "relaxed_in": "r²SCAN+U (U = 2.3 eV on Co)", "starting_structure": "a measured one from the Crystallography Open Database"}, "ground_state": {"method": "r²SCAN+U", "program": "dft", "energy_above_hull_meV_per_atom": 0, "magnetic_order": "antiferromagnetic", "kind_of_order_is_decided_in_this_method": false}, "notes_on_the_results": {"notes": ["In this calculation it is an insulator. The moment on O2 (0.52 μB) counts as induced, and not as a spin. Induced moments are by Hirshfeld's partitioning.", "All of one atom's couplings add up to: Co +146 meV. In such a sum each counts as positive where it favours this order. The model fades them out between 7 and 14 Å, and each sum is of the faded ones, though the chief couplings are given whole. In the model, parallel spins lie 152 meV per spin above this order, with the structure held.", "In the model this order is stable against every small turn, so no spiral, canting or other order lies lower. But the DFT code, with all the couplings that its k-mesh gives and none faded out, warned that the order is unstable. So it is doubtful that the order holds, though the model keeps it.", "In one direction its order has next to no stiffness, since its layers or chains are hardly coupled or since couplings cancel, and a lone layer or chain of such spins never quite orders. So the Monte Carlo's figure is only an estimate: the temperature at which the order spreads across the finite sample that was simulated, or across one of its layers. Whether and where the real crystal orders would depend on its anisotropy and on quantum fluctuations, which are left out.", "The magnons are from linear spin-wave theory without anisotropy. The long waves' speed in the slowest direction couldn't be settled.", "The response is on a k-mesh of 96 points, with a smearing of 0.05 eV.", "The remaining notes are on the crystal's structure and ground state.", "An atom of Co has a shortest bond of 1.73 Å, against 1.91 in the starting structure.", "The magnetic order is undecided, since the states that were compared may fill their orbitals differently."]}, "run_times": {"this_property": ["r²SCAN single point (16 atoms, 72 k-points, spin-polarised, light settings): 23 s on 4 vCPUs (AMD EPYC).", "r²SCAN single point with exchange couplings (16 atoms, 96 k-points, spin-polarised): 78 s on 16 vCPUs (Intel Xeon).", "UppASD, classical Heisenberg Monte Carlo temperature scan with the model's ground state and spin waves (4 spins and 404 couplings per cell, supercells of some thousands of spins): 3.8 min on 2 vCPUs (AMD EPYC).", "Together these used 30 vCPU-minutes."]}}